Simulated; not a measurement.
{"formula": "Fe2CoGa", "space_group": "R3m", "property": "relaxed structure and ground state", "method": {"name": "PBE0", "program": "dft", "in_general": "The crystal is relaxed with density functional theory in a plane-wave PAW code, using PBE0, a hybrid functional with a quarter of exact exchange, with spin. DFT starts from a learned potential's guess (PET-MAD or PET-OMat) where that lies near the starting structure, and from the starting structure too where the guess goes far. A few collinear magnetic orders are tried wherever a moment survives, and the relaxation keeps the starting symmetry unless such an order lowers it. All this is at 0 K, for perfectly ordered crystals, without zero-point energy, spin–orbit coupling, a Hubbard U or long-range dispersion forces. Here r²SCAN relaxes each crystal first and searches its magnetic orders. PBE0 then relaxes it again on a coarser k-mesh, and its energy is corrected to the usual mesh by the change that r²SCAN shows between the two. In HSE06, where we tested it, that leaves an error of about 2 meV per atom in an insulator, and up to 20 in a metal. Where both functionals give a crystal no moments and a gap of over 0.15 eV, and r²SCAN shows that the coarser mesh displaces its structure, that is corrected in the same way.", "caveats": ["In a magnetic alloy or element, PBE0 has several states of the d orbitals, and one of lower symmetry may lie below this one. In our tests in HSE06 one did in four of eight such metals, by 0.04 to 0.21 eV per atom.", "The hcp Co that was compared keeps the crystal's symmetry. In our tests in HSE06, a state of its d orbitals with lower symmetry lay up to 0.11 eV per atom below that, though still above fcc Co."]}, "notes": ["PBE0 began from r²SCAN's result, and ran on a coarser k-mesh. Its energy is corrected to the usual mesh by the change that r²SCAN shows between the two, which in a metal leaves it uncertain by 5 to 20 meV per atom.", "The hcp Co that was compared keeps the crystal's symmetry. In our tests in HSE06, a state of its d orbitals with lower symmetry lay up to 0.11 eV per atom below that, though still above fcc Co."], "structure": {"cell": {"a": 4.108, "c": 10.595}, "sites": [["Fe", "3a", 0, 0, 0], ["Fe", "3a", 0, 0, 0.248], ["Co", "3a", 0, 0, 0.4988], ["Ga", "3a", 0, 0, 0.7483]], "relaxed_in": "PBE0", "starting_structure": "a calculated one from the Materials Project", "before_relaxation": {"space_group": "F-43m", "cell": {"a": 5.711}, "sites": [["Fe", "4a", 0, 0, 0], ["Fe", "4c", 0.25, 0.25, 0.25], ["Co", "4b", 0.5, 0.5, 0.5], ["Ga", "4d", 0.75, 0.75, 0.75]]}}, "values": {"volume_Å3_per_atom": 12.91, "density_g_per_cm3": 7.73, "formation_energy_eV_per_atom": -0.099, "band_gap_eV": 0.0, "magnetic_order": "antiferromagnetic", "net_spin_moment_μB_per_formula_unit": 0.0, "largest_atomic_spin_moment_μB": 3.24}, "notes_on_the_results": {"notes": ["Relaxed Fe₂CoGa: space group R3m, 4 atoms in the primitive cell, 12.91 Å³ per atom, 7.73 g/cm³", "The crystal began in space group F-43m with 4 atoms in the primitive cell, and lost some of that symmetry.", "Neighbours: Fe1 has 4 Ga (3 at 2.52 and 1 at 2.67 Å), 4 Fe (3 at 2.54 and 1 at 2.63 Å) and 6 Co (3 at 2.95 and 3 at 2.96 Å). Fe2 has 4 Co (3 at 2.53 and 1 at 2.66 Å), 4 Fe (3 at 2.54 and 1 at 2.63 Å) and 6 Ga at 2.96 Å. Co has 10 Fe at 2.53 to 2.96 Å and 4 Ga (3 at 2.53 and 1 at 2.64 Å). Ga has 10 Fe (3 at 2.52, 1 at 2.67 and 6 at 2.96 Å) and 4 Co (3 at 2.53 and 1 at 2.64 Å).", "Formation energy: −0.099 eV per atom, from ferromagnetic bcc Fe (space group Im-3m), ferromagnetic fcc Co (space group Fm-3m; PBE0 puts this form 130 meV per atom lower than hcp Co) and α-Ga (space group Cmce).", "Magnetism: antiferromagnetic, with no net moment. Spins are parallel out to 2.54 Å, and opposed in all of the Fe1–Fe2 pairs at 2.63 Å and in all of the Co–Fe2 pairs at 2.66 Å. The moments within atomic spheres, whose radii are about 0.4 of each atom's shortest bond and so grow with it, are Fe1 ±2.94, Fe2 ±3.22, Co ±1.89 μB. r²SCAN puts a state with other moments lower, but this is the lowest that PBE0 reached. In r²SCAN itself, the best order with opposed spins lies 104 meV per Fe or Co atom above parallel spins.", "A second start, with a U on the open shells, didn't converge in at least one of the states that were compared. So a lower state may have been missed, which can lie 0.2 eV per atom below this one. In a magnetic alloy or element, PBE0 has several states of the d orbitals, and one of lower symmetry may lie below this one. In our tests in HSE06 one did in four of eight such metals, by 0.04 to 0.21 eV per atom.", "r²SCAN had relaxed the crystal to 11.75 Å³ per atom.", "Band gap (PBE0): none, so it is a metal."]}, "run_times": {"this_calculation": ["The learned potential PET-OMat, first guess at the structure, which DFT may not use (4 atoms): 11 s on 4 vCPUs (AMD EPYC).", "r²SCAN single point, 12 runs: from 4 s (4 atoms, 6×6×6 k-mesh, spin-polarised) to 27 s (8 atoms, 864 k-points, spin-polarised) on 4 vCPUs, summing to 3.0 min.", "r²SCAN single point, 2 runs (16 atoms, spin-polarised): 14 s (216 k-points, light settings) and 22 s (432 k-points) on 16 vCPUs (AMD EPYC).", "r²SCAN relaxation (4 atoms, 9×9×9 k-mesh, spin-polarised, 6 steps): 12 s on 4 vCPUs (Intel Xeon 6975P-C).", "r²SCAN relaxation, 5 runs (spin-polarised): from 9 s (8 atoms, 500 k-points, 5 steps) to 50 s (16 atoms, 210 k-points, 7 steps) on 16 vCPUs, summing to 1.7 min.", "r²SCAN single point, 6 runs (spin-polarised, light settings): from 23 s to 2.5 min (both of those: 8 atoms, 432 k-points) on 4 vCPUs (Intel Xeon), summing to 7.6 min.", "PBE0 single point, 5 runs (spin-polarised): from 2.0 min (4 atoms, 8×8×8 k-mesh) to 13 min (8 atoms, 256 k-points) on 16 vCPUs (AMD EPYC), summing to 31 min.", "PBE0 single point, with its SCF unconverged, 2 runs (4 atoms, 8×8×8 k-mesh, spin-polarised): 10 to 20 s each on 16 vCPUs (AMD EPYC).", "PBE0 relaxation, 2 runs (spin-polarised): 6.9 min (4 atoms, 8×8×8 k-mesh, 6 steps) and 29 min (8 atoms, 256 k-points, 8 steps) on 16 vCPUs (AMD EPYC).", "Together these used 19 vCPU-hours."]}}